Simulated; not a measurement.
{"formula": "CaCdCoF6", "space_group": "P-31c", "property": "Bader charges", "method": {"name": "r²SCAN+U (U = 2.3 eV on Co), with Bader's analysis of the density", "program": "our DFT code", "known_error": "In our tests on over 100 crystals, our DFT code's and VASP's mean charges of an element differed by 0.01 e in the median, and by about 0.3 e at most, in perchlorates, where our DFT code's match a calculation with all the electrons."}, "notes": ["A Bader charge is not an oxidation state: in a salt it's usually smaller, and in an alloy it also counts how the atoms share the space.", "Our own script averages the atoms' charges, and gives any maximum of the density on a bond between two like atoms of a non-metal or metalloid to those atoms.", "The remaining notes are on the crystal's structure and ground state.", "In our tests on five chlorides and bromides, the gap in r²SCAN with a U was up to 1.5 eV too narrow. We have tested no fluoride, whose gap may be several eV too narrow.", "r²SCAN+U can choose the wrong magnetic order, or give one to a crystal that really has none."], "caution": "The crystal's structure or ground state is in some doubt; see the notes after the results.", "structure": {"cell": {"a": 5.599, "c": 9.16}, "sites": [["Ca", "2c", "1/3", "2/3", 0.25], ["Cd", "2b", 0, 0, 0], ["Co", "2d", "2/3", "1/3", 0.25], ["F", "12i", 0.0274, 0.3528, 0.6312]], "relaxed_in": "r²SCAN+U (U = 2.3 eV on Co)", "starting_structure": "a calculated one from the Alexandria database"}, "values": {"mean_charges_e": {"Ca": 1.68, "Cd": 1.53, "Co": 1.54, "F": -0.79}, "mean_basin_volumes_Å3": {"Ca": 11.8, "Cd": 14.7, "Co": 9.3, "F": 14.8}}, "ground_state": {"method": "r²SCAN+U", "program": "our DFT code", "energy_above_hull_meV_per_atom": 71, "magnetic_order": "antiferromagnetic", "kind_of_order_is_decided_in_this_method": false}, "notes_on_the_results": {"notes": ["The remaining notes are on the crystal's structure and ground state.", "The magnetic order is undecided, since the lowest states are too close to rank with confidence.", "The gap depends on the order: in r²SCAN+U and on the same k-points, another state, with a net moment of 3.0 μB per formula unit, has a gap that is 0.08 eV narrower."]}, "run_times": {"this_property": ["Our DFT code, r²SCAN+U single point with Bader charges (18 atoms, 196 k-points, spin-polarised): 42 s on 16 vCPUs (Intel Xeon)."]}}